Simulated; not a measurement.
{"material": "amorphous P₂Zr₂O₉ on GaN", "family": "amorphous insulators on GaN and silicon carbide", "design": {"channel": "GaN", "host": "Zr", "guest": "P", "share": 0.5, "nitrogen": 0}, "what": "one periodic stack of amorphous P₂Zr₂O₉ and GaN(0001), with two interfaces", "formula": "Ga120Zr16H18N120O81P16", "method": "Quenched from the melt with the learned potential PET-MAD, and partly relaxed in r²SCAN with the channel's inner planes held. The barriers use this stack's line-up, HSE06 edges for the channel, and dielectric-dependent PBE0 edges for the vibrating glass. The channel is two mirrored halves, whose backs are capped with hydrogen and face each other across a gap.", "check_against_measurements": {"summary": "Barriers for holes were compared with 18 photoemission values from three groups, mostly of simple oxides on GaN. A change of insulator within one group's values was 0.63 eV off, against 1.03 eV for predicting no change, but among the metal oxides alone it was hardly better than predicting no change. Barriers for electrons failed the same check (1.6 eV off, no better than no change), and oxynitrides, the interface's own dipole and the other properties are unchecked.", "properties": {"barrier for holes": {"bar": "missed, with an error in a change of 0.63 eV, where 0.5 was allowed and predicting no change gives 1.03", "least_change_taken_as_resolved": "0.65 eV"}}, "failed": {"barrier for electrons": "an error in a change of 1.63 eV, against a bar of 0.50 and 1.60 for predicting no change"}}, "known_limit": "Against 12 measured cases on GaN and SiC, ten of this method's conduction edges were within about 0.8 eV, as often high as low. MgO's was about 3 eV too low, and that of an oxide of Al and Ti 1.5 eV too high. So a change in the barrier for electrons between insulators was no better than predicting none.", "caveats": ["By our own rule, a cell is partly crystallised if its cations' strongest Bragg peak is over half a perfect crystal's. Glassy ones have 0.15 to 0.4 of it, and some lie between.", "The hybrid's gaps of these glasses can miss those of real films by about 2 eV either way. Silica's is 9.9 eV against a measured 8.9 (Afanas'ev and Stesmans, 2000), and MgO's barriers on GaN are 2.3 eV for holes and 0.1 for electrons, against a measured 1.2 and 2.8 (Supardan and colleagues, 2019)."], "against_photoemission": "This very pair wasn't compared. In the check's ZrO₂ on GaN, the insulator's conduction edge over the channel's valence edge is 0.32 eV below one group's measured value, and the barrier for holes is 0.75 eV above one group's measured value. This design may miss by another amount.", "quench_ps": 13.8, "partly_crystallised": false, "strongest_bragg_peak_of_the_cations": 0.254, "barriers_ev": {"electrons": 2.698, "holes": 1.763}, "r2scan_gap_at_one_k_point_ev": 2.422, "largest_force_left_ev_angstrom": 0.118, "structure_from_learned_potential": {"lattice_angstrom": [[9.567, 5.524, 0.0], [-9.567, 5.524, 0.0], [0.0, 0.0, 45.647]], "sites_fractional": [["Ga", 0.0029, 0.5034, 0.6168], ["Ga", 0.166, 0.8349, 0.6141], ["Ga", 0.0012, 0.0031, 0.6124], ["Ga", 0.1576, 0.3388, 0.6157], ["Ga", 0.3266, 0.6643, 0.6161], ["Ga", 0.3275, 0.1665, 0.6141], ["Ga", 0.4951, 0.5004, 0.6124], ["Ga", 0.6646, 0.8298, 0.6108], ["Ga", 0.496, 0.9991, 0.6133], ["Ga", 0.6623, 0.3279, 0.6143], ["Ga", 0.8344, 0.6618, 0.6198], ["Ga", 0.828, 0.1682, 0.6134], ["N", 0.1662, 0.6696, 0.6003], ["N", 0.331, 0.0027, 0.6004], ["N", 0.166, 0.1715, 0.5994], ["N", 0.3273, 0.5, 0.6008], ["N", 0.4965, 0.8313, 0.6003], ["N", 0.4966, 0.3321, 0.6017], ["N", 0.6688, 0.6637, 0.6001], ["N", 0.8312, 0.0007, 0.6011], ["N", 0.6605, 0.1631, 0.5992], ["N", 0.8291, 0.4949, 0.6022], ["N", 0.9949, 0.8315, 0.6017], ["N", 0.9921, 0.3294, 0.5992], ["Ga", 0.1665, 0.6664, 0.5581], ["Ga", 0.3327, 0.0002, 0.5576], ["Ga", 0.167, 0.1681, 0.5575], ["Ga", 0.3315, 0.4999, 0.558], ["Ga", 0.4984, 0.8325, 0.5577], ["Ga", 0.4997, 0.3328, 0.558], ["Ga", 0.6683, 0.6659, 0.5577], ["Ga", 0.8337, 0.0011, 0.5575], ["Ga", 0.6662, 0.1664, 0.5572], ["Ga", 0.8336, 0.5, 0.559], ["Ga", 0.9984, 0.8318, 0.5585], ["Ga", 0.9996, 0.3333, 0.5576], ["N", 0.0, 0.5, 0.5437], ["N", 0.1667, 0.8333, 0.5437], ["N", 0.0, 0.0, 0.5437], ["N", 0.1667, 0.3333, 0.5437], ["N", 0.3333, 0.6667, 0.5437], ["N", 0.3333, 0.1667, 0.5437], ["N", 0.5, 0.5, 0.5437], ["N", 0.6667, 0.8333, 0.5437], ["N", 0.5, 0.0, 0.5437], ["N", 0.6667, 0.3333, 0.5437], ["N", 0.8333, 0.6667, 0.5437], ["N", 0.8333, 0.1667, 0.5437], ["Ga", 0.0, 0.5, 0.5009], ["Ga", 0.1667, 0.8333, 0.5009], ["Ga", 0.0, 0.0, 0.5009], ["Ga", 0.1667, 0.3333, 0.5009], ["Ga", 0.3333, 0.6667, 0.5009], ["Ga", 0.3333, 0.1667, 0.5009], ["Ga", 0.5, 0.5, 0.5009], ["Ga", 0.6667, 0.8333, 0.5009], ["Ga", 0.5, 0.0, 0.5009], ["Ga", 0.6667, 0.3333, 0.5009], ["Ga", 0.8333, 0.6667, 0.5009], ["Ga", 0.8333, 0.1667, 0.5009], ["N", 0.1667, 0.6667, 0.4868], ["N", 0.3333, 1.0, 0.4868], ["N", 0.1667, 0.1667, 0.4868], ["N", 0.3333, 0.5, 0.4868], ["N", 0.5, 0.8333, 0.4868], ["N", 0.5, 0.3333, 0.4868], ["N", 0.6667, 0.6667, 0.4868], ["N", 0.8333, 1.0, 0.4868], ["N", 0.6667, 0.1667, 0.4868], ["N", 0.8333, 0.5, 0.4868], ["N", 0.0, 0.8333, 0.4868], ["N", 1.0, 0.3333, 0.4868], ["Ga", 0.1667, 0.6667, 0.444], ["Ga", 0.3333, 1.0, 0.444], ["Ga", 0.1667, 0.1667, 0.444], ["Ga", 0.3333, 0.5, 0.444], ["Ga", 0.5, 0.8333, 0.444], ["Ga", 0.5, 0.3333, 0.444], ["Ga", 0.6667, 0.6667, 0.444], ["Ga", 0.8333, 1.0, 0.444], ["Ga", 0.6667, 0.1667, 0.444], ["Ga", 0.8333, 0.5, 0.444], ["Ga", 0.0, 0.8333, 0.444], ["Ga", 1.0, 0.3333, 0.444], ["N", 0.0, 0.5, 0.43], ["N", 0.1667, 0.8333, 0.43], ["N", 0.0, 0.0, 0.43], ["N", 0.1667, 0.3333, 0.43], ["N", 0.3333, 0.6667, 0.43], ["N", 0.3333, 0.1667, 0.43], ["N", 0.5, 0.5, 0.43], ["N", 0.6667, 0.8333, 0.43], ["N", 0.5, 0.0, 0.43], ["N", 0.6667, 0.3333, 0.43], ["N", 0.8333, 0.6667, 0.43], ["N", 0.8333, 0.1667, 0.43], ["Ga", 0.0, 0.5, 0.3871], ["Ga", 0.1667, 0.8333, 0.3871], ["Ga", 0.0, 0.0, 0.3871], ["Ga", 0.1667, 0.3333, 0.3871], ["Ga", 0.3333, 0.6667, 0.3871], ["Ga", 0.3333, 0.1667, 0.3871], ["Ga", 0.5, 0.5, 0.3871], ["Ga", 0.6667, 0.8333, 0.3871], ["Ga", 0.5, 0.0, 0.3871], ["Ga", 0.6667, 0.3333, 0.3871], ["Ga", 0.8333, 0.6667, 0.3871], ["Ga", 0.8333, 0.1667, 0.3871], ["N", 0.1667, 0.6667, 0.3731], ["N", 0.3333, 1.0, 0.3731], ["N", 0.1667, 0.1667, 0.3731], ["N", 0.3333, 0.5, 0.3731], ["N", 0.5, 0.8333, 0.3731], ["N", 0.5, 0.3333, 0.3731], ["N", 0.6667, 0.6667, 0.3731], ["N", 0.8333, 1.0, 0.3731], ["N", 0.6667, 0.1667, 0.3731], ["N", 0.8333, 0.5, 0.3731], ["N", 0.0, 0.8333, 0.3731], ["N", 1.0, 0.3333, 0.3731], ["H", 0.3333, 1.0, 0.3507], ["H", 0.1667, 0.1667, 0.3507], ["H", 0.3333, 0.5, 0.3507], ["H", 0.5, 0.8333, 0.3507], ["H", 0.6667, 0.6667, 0.3507], ["H", 0.6667, 0.1667, 0.3507], ["H", 0.8333, 0.5, 0.3507], ["H", 0.0, 0.8333, 0.3507], ["H", 1.0, 0.3333, 0.3507], ["Ga", 0.0031, 0.5022, 0.9979], ["Ga", 0.1681, 0.8344, 0.0006], ["Ga", 0.9982, 0.9992, 0.0012], ["Ga", 0.1669, 0.3308, 0.9988], ["Ga", 0.3445, 0.665, 0.9994], ["Ga", 0.3277, 0.1638, 0.9995], ["Ga", 0.5024, 0.4992, 0.9976], ["Ga", 0.6709, 0.8385, 0.0012], ["Ga", 0.502, 0.9995, 0.0014], ["Ga", 0.6662, 0.3282, 0.0022], ["Ga", 0.8344, 0.6688, 0.9997], ["Ga", 0.8472, 0.1691, 0.0031], ["N", 0.1733, 0.6679, 0.0117], ["N", 0.3345, 0.0011, 0.0138], ["N", 0.1636, 0.1644, 0.0145], ["N", 0.3364, 0.4962, 0.0142], ["N", 0.503, 0.8362, 0.0149], ["N", 0.4981, 0.33, 0.0132], ["N", 0.6678, 0.667, 0.0136], ["N", 0.835, 0.9976, 0.0168], ["N", 0.6742, 0.165, 0.0144], ["N", 0.8341, 0.5001, 0.0124], ["N", 0.001, 0.8324, 0.015], ["N", 0.0087, 0.3444, 0.0147], ["Ga", 0.1679, 0.6664, 0.0558], ["Ga", 0.3332, 0.0005, 0.0568], ["Ga", 0.166, 0.1668, 0.0569], ["Ga", 0.334, 0.4992, 0.0563], ["Ga", 0.5003, 0.8334, 0.0571], ["Ga", 0.4988, 0.3335, 0.0564], ["Ga", 0.6664, 0.6663, 0.0564], ["Ga", 0.8335, 0.999, 0.0582], ["Ga", 0.6677, 0.1659, 0.0573], ["Ga", 0.8344, 0.5007, 0.0563], ["Ga", 0.9999, 0.8334, 0.0572], ["Ga", 0.0026, 0.3359, 0.057], ["N", 0.0, 0.5, 0.0709], ["N", 0.1667, 0.8333, 0.0709], ["N", 0.0, 0.0, 0.0709], ["N", 0.1667, 0.3333, 0.0709], ["N", 0.3333, 0.6667, 0.0709], ["N", 0.3333, 0.1667, 0.0709], ["N", 0.5, 0.5, 0.0709], ["N", 0.6667, 0.8333, 0.0709], ["N", 0.5, 0.0, 0.0709], ["N", 0.6667, 0.3333, 0.0709], ["N", 0.8333, 0.6667, 0.0709], ["N", 0.8333, 0.1667, 0.0709], ["Ga", 0.0, 0.5, 0.1138], ["Ga", 0.1667, 0.8333, 0.1138], ["Ga", 0.0, 0.0, 0.1138], ["Ga", 0.1667, 0.3333, 0.1138], ["Ga", 0.3333, 0.6667, 0.1138], ["Ga", 0.3333, 0.1667, 0.1138], ["Ga", 0.5, 0.5, 0.1138], ["Ga", 0.6667, 0.8333, 0.1138], ["Ga", 0.5, 0.0, 0.1138], ["Ga", 0.6667, 0.3333, 0.1138], ["Ga", 0.8333, 0.6667, 0.1138], ["Ga", 0.8333, 0.1667, 0.1138], ["N", 0.1667, 0.6667, 0.1278], ["N", 0.3333, 1.0, 0.1278], ["N", 0.1667, 0.1667, 0.1278], ["N", 0.3333, 0.5, 0.1278], ["N", 0.5, 0.8333, 0.1278], ["N", 0.5, 0.3333, 0.1278], ["N", 0.6667, 0.6667, 0.1278], ["N", 0.8333, 1.0, 0.1278], ["N", 0.6667, 0.1667, 0.1278], ["N", 0.8333, 0.5, 0.1278], ["N", 0.0, 0.8333, 0.1278], ["N", 1.0, 0.3333, 0.1278], ["Ga", 0.1667, 0.6667, 0.1707], ["Ga", 0.3333, 1.0, 0.1707], ["Ga", 0.1667, 0.1667, 0.1707], ["Ga", 0.3333, 0.5, 0.1707], ["Ga", 0.5, 0.8333, 0.1707], ["Ga", 0.5, 0.3333, 0.1707], ["Ga", 0.6667, 0.6667, 0.1707], ["Ga", 0.8333, 1.0, 0.1707], ["Ga", 0.6667, 0.1667, 0.1707], ["Ga", 0.8333, 0.5, 0.1707], ["Ga", 0.0, 0.8333, 0.1707], ["Ga", 1.0, 0.3333, 0.1707], ["N", 0.0, 0.5, 0.1847], ["N", 0.1667, 0.8333, 0.1847], ["N", 0.0, 0.0, 0.1847], ["N", 0.1667, 0.3333, 0.1847], ["N", 0.3333, 0.6667, 0.1847], ["N", 0.3333, 0.1667, 0.1847], ["N", 0.5, 0.5, 0.1847], ["N", 0.6667, 0.8333, 0.1847], ["N", 0.5, 0.0, 0.1847], ["N", 0.6667, 0.3333, 0.1847], ["N", 0.8333, 0.6667, 0.1847], ["N", 0.8333, 0.1667, 0.1847], ["Ga", 0.0, 0.5, 0.2276], ["Ga", 0.1667, 0.8333, 0.2276], ["Ga", 0.0, 0.0, 0.2276], ["Ga", 0.1667, 0.3333, 0.2276], ["Ga", 0.3333, 0.6667, 0.2276], ["Ga", 0.3333, 0.1667, 0.2276], ["Ga", 0.5, 0.5, 0.2276], ["Ga", 0.6667, 0.8333, 0.2276], ["Ga", 0.5, 0.0, 0.2276], ["Ga", 0.6667, 0.3333, 0.2276], ["Ga", 0.8333, 0.6667, 0.2276], ["Ga", 0.8333, 0.1667, 0.2276], ["N", 0.1667, 0.6667, 0.2416], ["N", 0.3333, 1.0, 0.2416], ["N", 0.1667, 0.1667, 0.2416], ["N", 0.3333, 0.5, 0.2416], ["N", 0.5, 0.8333, 0.2416], ["N", 0.5, 0.3333, 0.2416], ["N", 0.6667, 0.6667, 0.2416], ["N", 0.8333, 1.0, 0.2416], ["N", 0.6667, 0.1667, 0.2416], ["N", 0.8333, 0.5, 0.2416], ["N", 0.0, 0.8333, 0.2416], ["N", 1.0, 0.3333, 0.2416], ["H", 0.3333, 1.0, 0.264], ["H", 0.1667, 0.1667, 0.264], ["H", 0.3333, 0.5, 0.264], ["H", 0.5, 0.8333, 0.264], ["H", 0.6667, 0.6667, 0.264], ["H", 0.6667, 0.1667, 0.264], ["H", 0.8333, 0.5, 0.264], ["H", 0.0, 0.8333, 0.264], ["H", 1.0, 0.3333, 0.264], ["O", 0.5516, 0.1774, 0.9163], ["Zr", 0.1032, 0.2428, 0.7378], ["Zr", 0.8291, 0.5177, 0.8321], ["O", 0.9529, 0.1698, 0.9713], ["O", 0.4065, 0.3846, 0.8092], ["O", 0.9951, 0.8069, 0.6894], ["P", 0.0054, 0.828, 0.9475], ["O", 0.244, 0.4476, 0.7058], ["O", 0.9699, 0.3111, 0.724], ["O", 0.7663, 0.8955, 0.8538], ["O", 0.0169, 0.8397, 0.9141], ["O", 0.3895, 0.1562, 0.8223], ["O", 0.4548, 0.7112, 0.904], ["P", 0.7491, 0.2561, 0.6727], ["O", 0.7518, 0.6547, 0.6598], ["O", 0.3289, 0.8357, 0.887], ["O", 0.8683, 0.3958, 0.6828], ["O", 0.1095, 0.1697, 0.9238], ["P", 0.4354, 0.7922, 0.8797], ["O", 0.9864, 0.9523, 0.9591], ["O", 0.1773, 0.4327, 0.8539], ["Zr", 0.4413, 0.0827, 0.6932], ["O", 0.2949, 0.3513, 0.7528], ["P", 0.2505, 0.2462, 0.9406], ["O", 0.7338, 0.1288, 0.9402], ["O", 0.6632, 0.1595, 0.6976], ["O", 0.486, 0.2631, 0.7729], ["O", 0.4383, 0.913, 0.7088], ["O", 0.9372, 0.5176, 0.7953], ["Zr", 0.1257, 0.7912, 0.8817], ["O", 0.2756, 0.015, 0.7178], ["O", 0.027, 0.6974, 0.8457], ["P", 0.2214, 0.0652, 0.8327], ["O", 1.0, 0.2445, 0.7786], ["O", 0.7285, 0.6269, 0.853], ["O", 0.8102, 0.4538, 0.9225], ["O", 0.5523, 0.6721, 0.8086], ["O", 0.9041, 0.1825, 0.8301], ["O", 0.1109, 0.6638, 0.6931], ["P", 0.96, 0.4799, 0.9247], ["O", 0.3443, 0.6899, 0.6562], ["O", 0.8557, 0.7043, 0.8041], ["P", 0.7363, 0.9521, 0.8809], ["O", 0.5709, 0.6743, 0.6973], ["O", 0.6442, 0.2845, 0.6546], ["O", 0.1124, 0.5346, 0.752], ["O", 0.3775, 0.3183, 0.9202], ["O", 0.5869, 0.9388, 0.8776], ["O", 0.1426, 0.1482, 0.6987], ["Zr", 0.0598, 0.7549, 0.7941], ["O", 0.808, 0.1799, 0.6537], ["Zr", 0.0831, 0.4686, 0.6897], ["Zr", 0.4116, 0.5209, 0.7315], ["Zr", 0.08, 0.9298, 0.7258], ["O", 0.2464, 0.3554, 0.9613], ["O", 0.092, 0.4657, 0.6471], ["O", 0.8747, 0.6948, 0.9586], ["O", 0.2196, 0.984, 0.8603], ["O", 0.712, 0.869, 0.9615], ["O", 0.0576, 0.6154, 0.9077], ["O", 0.019, 0.0444, 0.7467], ["O", 0.1591, 0.9567, 0.8075], ["O", 0.2786, 0.1455, 0.9598], ["P", 0.6041, 0.1411, 0.9437], ["O", 0.0316, 0.7794, 0.7537], ["O", 0.9697, 0.6427, 0.6475], ["O", 0.3742, 0.6621, 0.7515], ["Zr", 0.4925, 0.8386, 0.6769], ["P", 0.164, 0.1558, 0.6658], ["Zr", 0.7419, 0.7904, 0.8154], ["P", 0.6099, 0.5338, 0.8744], ["Zr", 0.9873, 0.3149, 0.8658], ["O", 0.7274, 0.3768, 0.7491], ["O", 0.5702, 0.5168, 0.9589], ["P", 0.4779, 0.3006, 0.8065], ["O", 0.5078, 0.2665, 0.7184], ["O", 0.6281, 0.3726, 0.817], ["P", 0.5796, 0.3527, 0.7452], ["O", 0.8136, 0.9867, 0.794], ["O", 0.139, 0.8389, 0.9602], ["O", 0.8797, 0.4034, 0.8553], ["O", 0.0356, 0.0281, 0.6525], ["O", 0.1937, 0.8566, 0.6552], ["O", 0.6351, 0.2791, 0.9623], ["O", 0.2425, 0.748, 0.7842], ["Zr", 0.5961, 0.3884, 0.9254], ["O", 0.4719, 0.5141, 0.8644], ["O", 0.7689, 0.1928, 0.7864], ["Zr", 0.8916, 0.0666, 0.9359], ["Zr", 0.5727, 0.6976, 0.9382], ["O", 0.6466, 0.8047, 0.6525], ["P", 0.2437, 0.6223, 0.771], ["Zr", 0.3574, 0.5265, 0.8306], ["O", 0.493, 0.0139, 0.9607], ["Zr", 0.9022, 0.372, 0.7625], ["O", 0.6389, 0.5921, 0.9062], ["O", 0.4057, 0.7215, 0.8502], ["O", 0.4235, 0.6698, 0.9639], ["O", 0.6094, 0.3961, 0.8788], ["O", 0.4898, 0.9921, 0.6539], ["O", 0.4943, 0.5308, 0.6527], ["P", 0.6201, 0.659, 0.6662], ["O", 0.58, 0.4907, 0.7438], ["O", 0.005, 0.4929, 0.9572], ["O", 0.2452, 0.53, 0.7957], ["O", 0.1628, 0.1578, 0.8361], ["P", 0.0654, 0.7419, 0.6719], ["O", 0.976, 0.3617, 0.9105], ["O", 0.8506, 0.1033, 0.8877], ["P", 0.8692, 0.1433, 0.7981], ["O", 0.7385, 0.8764, 0.9088], ["O", 0.178, 0.2917, 0.6542], ["O", 0.3021, 0.153, 0.6572]]}, "structure_after_r2scan": {"lattice_angstrom": [[9.567, 5.524, 0.0], [-9.567, 5.524, 0.0], [0.0, 0.0, 45.647]], "sites_fractional": [["Ga", 0.0038, 0.5029, 0.6171], ["Ga", 0.166, 0.8344, 0.6143], ["Ga", 0.0016, 0.003, 0.6126], ["Ga", 0.16, 0.3367, 0.615], ["Ga", 0.3275, 0.6643, 0.6162], ["Ga", 0.3285, 0.1657, 0.6141], ["Ga", 0.4956, 0.5003, 0.6124], ["Ga", 0.6652, 0.8301, 0.6109], ["Ga", 0.4967, 0.9984, 0.6135], ["Ga", 0.6624, 0.3276, 0.6144], ["Ga", 0.8349, 0.6614, 0.6197], ["Ga", 0.8291, 0.1694, 0.6136], ["N", 0.1666, 0.6693, 0.6005], ["N", 0.3315, 0.0019, 0.6005], ["N", 0.1671, 0.17, 0.5992], ["N", 0.3283, 0.5001, 0.6006], ["N", 0.497, 0.831, 0.6003], ["N", 0.4969, 0.332, 0.6017], ["N", 0.6693, 0.6639, 0.6001], ["N", 0.8318, 0.0014, 0.6013], ["N", 0.6612, 0.1631, 0.5994], ["N", 0.8297, 0.4945, 0.6023], ["N", 0.9954, 0.8317, 0.6017], ["N", 0.9945, 0.3298, 0.5994], ["Ga", 0.1666, 0.6664, 0.5582], ["Ga", 0.3328, 0.0002, 0.5577], ["Ga", 0.1672, 0.1678, 0.5573], ["Ga", 0.3316, 0.5002, 0.5579], ["Ga", 0.4984, 0.8325, 0.5577], ["Ga", 0.4997, 0.3328, 0.558], ["Ga", 0.6684, 0.666, 0.5577], ["Ga", 0.8337, 0.0012, 0.5577], ["Ga", 0.6662, 0.1663, 0.5573], ["Ga", 0.8337, 0.4999, 0.559], ["Ga", 0.9985, 0.8319, 0.5585], ["Ga", 0.9998, 0.3333, 0.5576], ["N", 0.0, 0.5, 0.5437], ["N", 0.1667, 0.8333, 0.5437], ["N", 0.0, 0.0, 0.5437], ["N", 0.1667, 0.3333, 0.5437], ["N", 0.3333, 0.6667, 0.5437], ["N", 0.3333, 0.1667, 0.5437], ["N", 0.5, 0.5, 0.5437], ["N", 0.6667, 0.8333, 0.5437], ["N", 0.5, 0.0, 0.5437], ["N", 0.6667, 0.3333, 0.5437], ["N", 0.8333, 0.6667, 0.5437], ["N", 0.8333, 0.1667, 0.5437], ["Ga", 0.0, 0.5, 0.5009], ["Ga", 0.1667, 0.8333, 0.5009], ["Ga", 0.0, 0.0, 0.5009], ["Ga", 0.1667, 0.3333, 0.5009], ["Ga", 0.3333, 0.6667, 0.5009], ["Ga", 0.3333, 0.1667, 0.5009], ["Ga", 0.5, 0.5, 0.5009], ["Ga", 0.6667, 0.8333, 0.5009], ["Ga", 0.5, 0.0, 0.5009], ["Ga", 0.6667, 0.3333, 0.5009], ["Ga", 0.8333, 0.6667, 0.5009], ["Ga", 0.8333, 0.1667, 0.5009], ["N", 0.1667, 0.6667, 0.4868], ["N", 0.3333, 1.0, 0.4868], ["N", 0.1667, 0.1667, 0.4868], ["N", 0.3333, 0.5, 0.4868], ["N", 0.5, 0.8333, 0.4868], ["N", 0.5, 0.3333, 0.4868], ["N", 0.6667, 0.6667, 0.4868], ["N", 0.8333, 1.0, 0.4868], ["N", 0.6667, 0.1667, 0.4868], ["N", 0.8333, 0.5, 0.4868], ["N", 0.0, 0.8333, 0.4868], ["N", 1.0, 0.3333, 0.4868], ["Ga", 0.1667, 0.6667, 0.444], ["Ga", 0.3333, 1.0, 0.444], ["Ga", 0.1667, 0.1667, 0.444], ["Ga", 0.3333, 0.5, 0.444], ["Ga", 0.5, 0.8333, 0.444], ["Ga", 0.5, 0.3333, 0.444], ["Ga", 0.6667, 0.6667, 0.444], ["Ga", 0.8333, 1.0, 0.444], ["Ga", 0.6667, 0.1667, 0.444], ["Ga", 0.8333, 0.5, 0.444], ["Ga", 0.0, 0.8333, 0.444], ["Ga", 1.0, 0.3333, 0.444], ["N", 0.0, 0.5, 0.43], ["N", 0.1667, 0.8333, 0.43], ["N", 0.0, 0.0, 0.43], ["N", 0.1667, 0.3333, 0.43], ["N", 0.3333, 0.6667, 0.43], ["N", 0.3333, 0.1667, 0.43], ["N", 0.5, 0.5, 0.43], ["N", 0.6667, 0.8333, 0.43], ["N", 0.5, 0.0, 0.43], ["N", 0.6667, 0.3333, 0.43], ["N", 0.8333, 0.6667, 0.43], ["N", 0.8333, 0.1667, 0.43], ["Ga", 0.0, 0.5, 0.3871], ["Ga", 0.1667, 0.8333, 0.3871], ["Ga", 0.0, 0.0, 0.3871], ["Ga", 0.1667, 0.3333, 0.3871], ["Ga", 0.3333, 0.6667, 0.3871], ["Ga", 0.3333, 0.1667, 0.3871], ["Ga", 0.5, 0.5, 0.3871], ["Ga", 0.6667, 0.8333, 0.3871], ["Ga", 0.5, 0.0, 0.3871], ["Ga", 0.6667, 0.3333, 0.3871], ["Ga", 0.8333, 0.6667, 0.3871], ["Ga", 0.8333, 0.1667, 0.3871], ["N", 0.1667, 0.6667, 0.3731], ["N", 0.3333, 1.0, 0.3731], ["N", 0.1667, 0.1667, 0.3731], ["N", 0.3333, 0.5, 0.3731], ["N", 0.5, 0.8333, 0.3731], ["N", 0.5, 0.3333, 0.3731], ["N", 0.6667, 0.6667, 0.3731], ["N", 0.8333, 1.0, 0.3731], ["N", 0.6667, 0.1667, 0.3731], ["N", 0.8333, 0.5, 0.3731], ["N", 0.0, 0.8333, 0.3731], ["N", 1.0, 0.3333, 0.3731], ["H", 0.3333, 1.0, 0.3507], ["H", 0.1667, 0.1667, 0.3507], ["H", 0.3333, 0.5, 0.3507], ["H", 0.5, 0.8333, 0.3507], ["H", 0.6667, 0.6667, 0.3507], ["H", 0.6667, 0.1667, 0.3507], ["H", 0.8333, 0.5, 0.3507], ["H", 0.0, 0.8333, 0.3507], ["H", 1.0, 0.3333, 0.3507], ["Ga", 0.0038, 0.5031, 0.998], ["Ga", 0.1684, 0.835, 0.0006], ["Ga", 0.9989, 0.9996, 0.0015], ["Ga", 0.1673, 0.3313, 0.9987], ["Ga", 0.3451, 0.6659, 0.9992], ["Ga", 0.3283, 0.1649, 0.9995], ["Ga", 0.5029, 0.5002, 0.9974], ["Ga", 0.6714, 0.8396, 0.0012], ["Ga", 0.5021, 0.0006, 0.0012], ["Ga", 0.6665, 0.3292, 0.0021], ["Ga", 0.8347, 0.6695, 0.9995], ["Ga", 0.848, 0.1703, 0.003], ["N", 0.1739, 0.6687, 0.0117], ["N", 0.3348, 0.002, 0.0137], ["N", 0.1643, 0.1651, 0.0146], ["N", 0.337, 0.4971, 0.0142], ["N", 0.5037, 0.8375, 0.0148], ["N", 0.4986, 0.3309, 0.0132], ["N", 0.6685, 0.6682, 0.0135], ["N", 0.836, 0.9989, 0.0167], ["N", 0.6747, 0.1659, 0.0143], ["N", 0.8348, 0.501, 0.0123], ["N", 0.0014, 0.8327, 0.015], ["N", 0.0093, 0.3454, 0.0148], ["Ga", 0.1681, 0.6665, 0.0558], ["Ga", 0.3332, 0.0006, 0.0567], ["Ga", 0.1661, 0.167, 0.0569], ["Ga", 0.334, 0.4994, 0.0563], ["Ga", 0.5004, 0.8336, 0.0571], ["Ga", 0.4987, 0.3336, 0.0564], ["Ga", 0.6665, 0.6664, 0.0563], ["Ga", 0.8335, 0.9992, 0.0582], ["Ga", 0.6678, 0.166, 0.0572], ["Ga", 0.8344, 0.5009, 0.0563], ["Ga", 0.9998, 0.8333, 0.0572], ["Ga", 0.0027, 0.3361, 0.057], ["N", 0.0, 0.5, 0.0709], ["N", 0.1667, 0.8333, 0.0709], ["N", 0.0, 0.0, 0.0709], ["N", 0.1667, 0.3333, 0.0709], ["N", 0.3333, 0.6667, 0.0709], ["N", 0.3333, 0.1667, 0.0709], ["N", 0.5, 0.5, 0.0709], ["N", 0.6667, 0.8333, 0.0709], ["N", 0.5, 0.0, 0.0709], ["N", 0.6667, 0.3333, 0.0709], ["N", 0.8333, 0.6667, 0.0709], ["N", 0.8333, 0.1667, 0.0709], ["Ga", 0.0, 0.5, 0.1138], ["Ga", 0.1667, 0.8333, 0.1138], ["Ga", 0.0, 0.0, 0.1138], ["Ga", 0.1667, 0.3333, 0.1138], ["Ga", 0.3333, 0.6667, 0.1138], ["Ga", 0.3333, 0.1667, 0.1138], ["Ga", 0.5, 0.5, 0.1138], ["Ga", 0.6667, 0.8333, 0.1138], ["Ga", 0.5, 0.0, 0.1138], ["Ga", 0.6667, 0.3333, 0.1138], ["Ga", 0.8333, 0.6667, 0.1138], ["Ga", 0.8333, 0.1667, 0.1138], ["N", 0.1667, 0.6667, 0.1278], ["N", 0.3333, 1.0, 0.1278], ["N", 0.1667, 0.1667, 0.1278], ["N", 0.3333, 0.5, 0.1278], ["N", 0.5, 0.8333, 0.1278], ["N", 0.5, 0.3333, 0.1278], ["N", 0.6667, 0.6667, 0.1278], ["N", 0.8333, 1.0, 0.1278], ["N", 0.6667, 0.1667, 0.1278], ["N", 0.8333, 0.5, 0.1278], ["N", 0.0, 0.8333, 0.1278], ["N", 1.0, 0.3333, 0.1278], ["Ga", 0.1667, 0.6667, 0.1707], ["Ga", 0.3333, 1.0, 0.1707], ["Ga", 0.1667, 0.1667, 0.1707], ["Ga", 0.3333, 0.5, 0.1707], ["Ga", 0.5, 0.8333, 0.1707], ["Ga", 0.5, 0.3333, 0.1707], ["Ga", 0.6667, 0.6667, 0.1707], ["Ga", 0.8333, 1.0, 0.1707], ["Ga", 0.6667, 0.1667, 0.1707], ["Ga", 0.8333, 0.5, 0.1707], ["Ga", 0.0, 0.8333, 0.1707], ["Ga", 1.0, 0.3333, 0.1707], ["N", 0.0, 0.5, 0.1847], ["N", 0.1667, 0.8333, 0.1847], ["N", 0.0, 0.0, 0.1847], ["N", 0.1667, 0.3333, 0.1847], ["N", 0.3333, 0.6667, 0.1847], ["N", 0.3333, 0.1667, 0.1847], ["N", 0.5, 0.5, 0.1847], ["N", 0.6667, 0.8333, 0.1847], ["N", 0.5, 0.0, 0.1847], ["N", 0.6667, 0.3333, 0.1847], ["N", 0.8333, 0.6667, 0.1847], ["N", 0.8333, 0.1667, 0.1847], ["Ga", 0.0, 0.5, 0.2276], ["Ga", 0.1667, 0.8333, 0.2276], ["Ga", 0.0, 0.0, 0.2276], ["Ga", 0.1667, 0.3333, 0.2276], ["Ga", 0.3333, 0.6667, 0.2276], ["Ga", 0.3333, 0.1667, 0.2276], ["Ga", 0.5, 0.5, 0.2276], ["Ga", 0.6667, 0.8333, 0.2276], ["Ga", 0.5, 0.0, 0.2276], ["Ga", 0.6667, 0.3333, 0.2276], ["Ga", 0.8333, 0.6667, 0.2276], ["Ga", 0.8333, 0.1667, 0.2276], ["N", 0.1667, 0.6667, 0.2416], ["N", 0.3333, 1.0, 0.2416], ["N", 0.1667, 0.1667, 0.2416], ["N", 0.3333, 0.5, 0.2416], ["N", 0.5, 0.8333, 0.2416], ["N", 0.5, 0.3333, 0.2416], ["N", 0.6667, 0.6667, 0.2416], ["N", 0.8333, 1.0, 0.2416], ["N", 0.6667, 0.1667, 0.2416], ["N", 0.8333, 0.5, 0.2416], ["N", 0.0, 0.8333, 0.2416], ["N", 1.0, 0.3333, 0.2416], ["H", 0.3333, 1.0, 0.264], ["H", 0.1667, 0.1667, 0.264], ["H", 0.3333, 0.5, 0.264], ["H", 0.5, 0.8333, 0.264], ["H", 0.6667, 0.6667, 0.264], ["H", 0.6667, 0.1667, 0.264], ["H", 0.8333, 0.5, 0.264], ["H", 0.0, 0.8333, 0.264], ["H", 1.0, 0.3333, 0.264], ["O", 0.5531, 0.1783, 0.916], ["Zr", 0.103, 0.247, 0.7374], ["Zr", 0.8344, 0.5231, 0.8323], ["O", 0.9548, 0.1733, 0.9712], ["O", 0.4116, 0.39, 0.8095], ["O", 0.993, 0.811, 0.689], ["P", 0.0067, 0.8308, 0.9475], ["O", 0.2377, 0.4442, 0.7063], ["O", 0.9651, 0.312, 0.7247], ["O", 0.7686, 0.9005, 0.8538], ["O", 0.0181, 0.8443, 0.9142], ["O", 0.3946, 0.1619, 0.823], ["O", 0.4581, 0.7156, 0.9042], ["P", 0.7477, 0.2574, 0.673], ["O", 0.7503, 0.6542, 0.6599], ["O", 0.3321, 0.8402, 0.8873], ["O", 0.863, 0.3978, 0.6838], ["O", 0.1121, 0.1717, 0.9239], ["P", 0.4386, 0.7968, 0.8798], ["O", 0.9889, 0.9554, 0.9595], ["O", 0.1839, 0.4379, 0.8543], ["Zr", 0.4399, 0.0817, 0.693], ["O", 0.2941, 0.3541, 0.7535], ["P", 0.2532, 0.2477, 0.9406], ["O", 0.7354, 0.1315, 0.9405], ["O", 0.6616, 0.158, 0.6975], ["O", 0.4871, 0.2648, 0.7733], ["O", 0.4353, 0.9124, 0.7088], ["O", 0.9421, 0.5244, 0.7953], ["Zr", 0.1294, 0.7979, 0.8819], ["O", 0.2736, 0.0161, 0.7173], ["O", 0.0316, 0.7031, 0.8461], ["P", 0.2262, 0.0704, 0.8326], ["O", 0.0044, 0.2502, 0.7791], ["O", 0.7343, 0.6321, 0.8534], ["O", 0.813, 0.4562, 0.9227], ["O", 0.5574, 0.6775, 0.8089], ["O", 0.9114, 0.1867, 0.8306], ["O", 0.1081, 0.6681, 0.6938], ["P", 0.9638, 0.4852, 0.9249], ["O", 0.3431, 0.6884, 0.6564], ["O", 0.8612, 0.7095, 0.8045], ["P", 0.7391, 0.9567, 0.881], ["O", 0.5697, 0.6733, 0.6971], ["O", 0.6416, 0.2837, 0.6547], ["O", 0.1147, 0.5357, 0.7518], ["O", 0.3796, 0.3197, 0.9201], ["O", 0.5899, 0.9436, 0.878], ["O", 0.1465, 0.1542, 0.6985], ["Zr", 0.0647, 0.7605, 0.7938], ["O", 0.8107, 0.1859, 0.6539], ["Zr", 0.0784, 0.472, 0.6908], ["Zr", 0.4099, 0.5195, 0.7309], ["Zr", 0.0783, 0.9338, 0.7254], ["O", 0.2491, 0.3562, 0.9615], ["O", 0.0855, 0.4656, 0.6487], ["O", 0.8751, 0.6981, 0.9586], ["O", 0.2226, 0.9898, 0.8604], ["O", 0.7136, 0.8709, 0.9616], ["O", 0.06, 0.6217, 0.9081], ["O", 0.016, 0.048, 0.7461], ["O", 0.1671, 0.9618, 0.8074], ["O", 0.2813, 0.1472, 0.9598], ["P", 0.605, 0.1426, 0.9436], ["O", 0.0314, 0.7855, 0.7538], ["O", 0.9693, 0.6454, 0.6477], ["O", 0.3759, 0.6629, 0.7508], ["Zr", 0.4904, 0.8359, 0.6775], ["P", 0.1674, 0.16, 0.6655], ["Zr", 0.7472, 0.796, 0.8153], ["P", 0.6144, 0.538, 0.8744], ["Zr", 0.9934, 0.3196, 0.8661], ["O", 0.7272, 0.3782, 0.7498], ["O", 0.5726, 0.5181, 0.9588], ["P", 0.4824, 0.3053, 0.8068], ["O", 0.5073, 0.2655, 0.7188], ["O", 0.6329, 0.3776, 0.817], ["P", 0.5792, 0.3532, 0.7454], ["O", 0.8189, 0.9924, 0.7942], ["O", 0.1393, 0.8397, 0.9603], ["O", 0.8887, 0.4106, 0.855], ["O", 0.0368, 0.0337, 0.6526], ["O", 0.1934, 0.8588, 0.6554], ["O", 0.6346, 0.2804, 0.9622], ["O", 0.2455, 0.7537, 0.7824], ["Zr", 0.5982, 0.39, 0.9252], ["O", 0.4776, 0.5212, 0.8645], ["O", 0.7734, 0.198, 0.7877], ["Zr", 0.8942, 0.0685, 0.9361], ["Zr", 0.5755, 0.7002, 0.9381], ["O", 0.6448, 0.8041, 0.6525], ["P", 0.2465, 0.626, 0.7705], ["Zr", 0.362, 0.5317, 0.8305], ["O", 0.494, 0.0154, 0.9606], ["Zr", 0.903, 0.3751, 0.7631], ["O", 0.6432, 0.5949, 0.9064], ["O", 0.4094, 0.7268, 0.8504], ["O", 0.4273, 0.6712, 0.9641], ["O", 0.6122, 0.3994, 0.8786], ["O", 0.49, 0.9894, 0.654], ["O", 0.4936, 0.5302, 0.6526], ["P", 0.6189, 0.6587, 0.6661], ["O", 0.5787, 0.4906, 0.7439], ["O", 0.0083, 0.4977, 0.9573], ["O", 0.2488, 0.5385, 0.796], ["O", 0.1656, 0.1615, 0.8354], ["P", 0.0638, 0.7449, 0.672], ["O", 0.982, 0.3684, 0.9106], ["O", 0.8529, 0.1076, 0.888], ["P", 0.8751, 0.1486, 0.7987], ["O", 0.7415, 0.8797, 0.9087], ["O", 0.1859, 0.2969, 0.6535], ["O", 0.3036, 0.153, 0.6573]]}, "definitions": "The barrier for holes is the channel's valence edge less the insulator's, and that for electrons is the insulator's conduction edge less the channel's. By our own rule, the glass's valence edge passes over one filled level for every 20 anions, which in oxides usually puts it 0.2 to 0.7 eV under the highest, and with nitrogen can put it further. Its conduction edge passes over up to as many empty levels that are spread over fewer than ten atoms.", "run_times": ["r²SCAN and HSE06 on the channel's crystal (4 atoms): 11 s on 16 vCPUs (Intel Xeon).", "melt, quench and vibrations of the glass with PET-MAD, 6 runs (104 atoms): 822 to 900 s each on 4 vCPUs (Intel Xeon).", "r²SCAN relaxation of the glass in the DFT code, 6 runs (104 atoms): 122 to 902 s each on 16 vCPUs (AMD EPYC, Intel Xeon).", "levels of the glass in the DFT code, once with HSE06 and twice with dielectric-dependent PBE0, 6 runs (104 atoms): 188 to 591 s each on 16 vCPUs (AMD EPYC, Intel Xeon).", "melt and quench of the insulator on the channel with PET-MAD, 10 runs (281 atoms): 663 to 1,721 s each on 16 vCPUs (AMD EPYC, Intel Xeon).", "r²SCAN relaxation of the stack in the DFT code, 10 runs (371 atoms): 342 to 824 s each on 16 vCPUs (AMD EPYC, Intel Xeon)."]}